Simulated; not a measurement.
{"formula": "CdNiF6", "space_group": "R-3", "property": "band gap", "method": {"name": "HSE06, without phonons or spin–orbit coupling, but for the values that name the coupling", "program": "dft", "known_error": "In our tests on eight compounds of Cr, Fe, Co or Ni without moments, HSE06's gap was always wider than the measured one, by 0.5 to 2.3 eV, about as much as it lay above plain r²SCAN's."}, "notes": ["If this gap lies between the filled and the empty d levels of Ni, HSE06 may overstate it, since in pyrite it sets such levels over 1 eV farther apart than GW does (Zhang and Jiang, 2021, Front. Chem. 9, 747972).", "Coordinates of k are in the reciprocal axes of the conventional cell."], "values": {"band_gap_eV": 3.97, "gap_type": "direct", "valence_top_at": "zone-boundary point k = (0, 0.5, 1)", "conduction_bottom_at": "zone-boundary point k = (0, 0.5, 1)", "least_direct_gap_eV": 3.97, "band_gap_with_spin_orbit_eV": 3.97}, "structure": {"cell": {"a": 4.962, "c": 13.792}, "sites": [["Cd", "3a", 0, 0, 0], ["Ni", "3b", 0, 0, 0.5], ["F", "18f", 0.0193, 0.3009, 0.4253]], "relaxed_in": "r²SCAN+U (U = 2.4 eV on Ni)", "starting_structure": "a calculated one, made by putting other elements into a structure from the Materials Project or the Crystallography Open Database and relaxing it with the learned potential PET-OMat"}, "ground_state": {"method": "r²SCAN+U", "program": "dft", "energy_above_hull_meV_per_atom": 0, "band_gap_eV": 2.42, "magnetic_order": "none"}, "notes_on_the_results": {"notes": ["Spin–orbit coupling doesn't change the gap in r²SCAN on this structure, and so is taken not to change HSE06's."]}, "run_times": {"this_property": ["HSE06 single point with band energies (8 atoms, 98 k-points, bands at 2 k-points): 7 s on 16 vCPUs (AMD EPYC 9R45).", "r²SCAN single point, 2 runs (8 atoms): 8 s (98 k-points) and 13 s (432 k-points) on 4 vCPUs (Intel Xeon).", "r²SCAN single point with band energies, 3 runs (8 atoms, 98 k-points): from 7 s (bands at 38 k-points) to 18 s (bands at 139 k-points) on 4 vCPUs (Intel Xeon), summing to 37 s.", "r²SCAN+SOC single point with band energies (8 atoms, 98 k-points, with a search for the band edges over many further k-points): 12 s on 16 vCPUs (Intel Xeon).", "Together these used 8.9 vCPU-minutes.", "Of these, the runs added for a hybrid functional (methods run: HSE06) used 1.9 vCPU-minutes.", "Of these, the runs added for a study of the band edges with spin–orbit coupling (methods run: r²SCAN, r²SCAN+SOC) used 7.1 vCPU-minutes.", "A calculation may also rest on runs that weren't added for it."]}}